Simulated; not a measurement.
{"formula": "C3H7NO7Zn", "space_group": "P2_12_12_1", "property": "Bader charges", "method": {"name": "r²SCAN+rVV10, with Bader's analysis of the density", "program": "our DFT code", "known_error": "In our tests on over 100 crystals, our DFT code's and VASP's mean charges of an element differed by 0.01 e in the median, and by about 0.3 e at most, in perchlorates, where our DFT code's match a calculation with all the electrons."}, "notes": ["Sites are numbered by element in the order of the structure's list, and are given only where an element's atoms differ by 0.05 e or more.", "A Bader charge is not an oxidation state: in a salt it's usually smaller, and in an alloy it also counts how the atoms share the space.", "Our own script averages the atoms' charges, and gives any maximum of the density on a bond between two like atoms of a non-metal or metalloid to those atoms.", "The remaining notes are on the crystal's structure and ground state.", "The gap in r²SCAN+rVV10 is typically 20 to 30% too narrow, by our tests."], "values": {"mean_charges_e": {"N": -0.64, "H": 0.35, "Zn": 1.44, "C": 1.71, "O": -1.2}, "charges_of_unlike_sites_e": {"H1": 0.1, "H2": 0.52, "H3": 0.5, "H4": 0.53, "H5": 0.07, "H6": 0.65, "H7": 0.09, "O1": -1.27, "O2": -0.77, "O3": -1.27, "O4": -1.27, "O5": -1.28, "O6": -1.27, "O7": -1.27}, "mean_basin_volumes_Å3": {"N": 12.0, "H": 3.8, "Zn": 8.8, "C": 6.3, "O": 15.7}}, "structure": {"cell": {"a": 7.634, "b": 7.695, "c": 12.705}, "sites": [["N", "4a", -0.0015, 0.1284, 0.2678], ["H", "4a", 0.0393, 0.6524, 0.7145], ["H", "4a", 0.0568, 0.0951, 0.3388], ["H", "4a", 0.0926, 0.7262, 0.2192], ["H", "4a", 0.0938, 0.1697, 0.2141], ["H", "4a", 0.0905, 0.8094, 0.0399], ["H", "4a", 0.2056, 0.5243, 0.2931], ["H", "4a", 0.2261, 0.6997, 0.4704], ["Zn", "4a", 0.0623, 0.9928, 0.5858], ["C", "4a", 0.0833, 0.2197, 0.7663], ["C", "4a", 0.1877, 0.2825, 0.039], ["C", "4a", 0.178, 0.7869, 0.9721], ["O", "4a", 0.0428, 0.3577, 0.0417], ["O", "4a", 0.0853, 0.4821, 0.2762], ["O", "4a", 0.1083, 0.3666, 0.8082], ["O", "4a", 0.1383, 0.6726, 0.9065], ["O", "4a", 0.1871, 0.1192, 0.4647], ["O", "4a", 0.19, 0.1481, 0.7048], ["O", "4a", 0.2427, 0.1848, 0.1121]], "relaxed_in": "r²SCAN+rVV10", "starting_structure": "a measured one from the Crystallography Open Database"}, "ground_state": {"method": "r²SCAN+rVV10", "program": "our DFT code", "energy_above_hull_meV_per_atom": 222, "magnetic_order": "none"}, "notes_on_the_results": {"notes": ["The basins leave out 5% of the cell, where the density is under 0.001 electrons per bohr³."]}, "run_times": {"this_property": ["Our DFT code, r²SCAN+rVV10 single point with Bader charges (76 atoms, 75 k-points): 57 s on 16 vCPUs (AMD EPYC)."]}}